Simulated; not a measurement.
{"formula": "Hf2Co2Pt2ZnAl", "space_group": "P-4m2", "property": "magnetic ground state among collinear orders", "method": {"name": "r²SCAN", "program": "dft", "known_error": "On metals of V to Ni other than oxides and halides in our tests, it told rightly whether a magnet has a net moment or is an antiferromagnet in 82 of 96, made strong magnets' net moments 14% too large on average, and gave moments to 13 of 22 that have no magnetic order. Its competing phases and elements may have used any of our builds. Put on one zero, their energies agreed within 0.13 meV per atom in nine of ten, but about one magnetic run in fifty ended in another state."}, "notes": ["The moments are spins alone, and a site's is that within a sphere whose radius is about 0.4 of its atom's shortest bond.", "The values with spin–orbit coupling rest on a further run, with no atom moved and the spins started along c. All the others leave it out.", "r²SCAN puts the magnetic metals Cr, Fe and Co too low in energy beside many of their compounds, so one that has been made can seem unstable, most of all where that element is among its competing phases.", "Plain r²SCAN's moments in the antiferromagnetic metals that we tested were about right where the measured ones are large, but 1 to 2 μB too high where those are about 2 μB or less. Plain r²SCAN also gives moments, small or large, to many metals that have no magnetic order."], "caution": "Some of these results are doubtful; see the notes after them.", "values": {"magnetic_order": "antiferromagnetic", "kind_of_order_is_decided_in_this_method": true, "net_moment_μB_per_formula_unit": 0.0, "site_moments_μB": {"Co": [1.65, -1.65], "Pt": [0.06, -0.06]}, "with_spin_orbit": {"sizes_of_spin_moments_μB": {"Co": 1.65}}, "without_it_on_the_same_k_points": {"sizes_of_spin_moments_μB": {"Co": 1.64}}, "list_of_orders": [{"order": "the ground state's order (spins opposed in 2/3 of the Co–Co pairs at 4.42 Å and none at 6.23 Å)", "energy_meV_per_magnetic_atom": -17.0}, {"order": "parallel spins", "energy_meV_per_magnetic_atom": 0}, {"order": "spins opposed in 2/3 of the Co–Co pairs at 4.42 Å and all at 6.23 Å", "energy_meV_per_magnetic_atom": 35}, {"order": "spins opposed in 1/3 of the Co–Co pairs at 4.42 Å and all at 6.23 Å", "energy_meV_per_magnetic_atom": 43}]}, "structure": {"cell": {"a": 4.418, "c": 6.239}, "sites": [["Hf", "1a", 0, 0, 0], ["Hf", "1c", 0.5, 0.5, 0.5], ["Co", "2g", 0, 0.5, 0.2505], ["Pt", "2g", 0, 0.5, 0.7444], ["Zn", "1b", 0.5, 0.5, 0], ["Al", "1d", 0, 0, 0.5]], "relaxed_in": "r²SCAN", "starting_structure": "a calculated one from the Open Quantum Materials Database"}, "ground_state": {"method": "r²SCAN", "program": "dft", "energy_above_hull_meV_per_atom": 19}, "notes_on_the_results": {"notes": ["By their coarse meshes of k-points, the list's energies can be several meV off.", "Spins are opposed in 2/3 of the Co–Co pairs at 4.42 Å and in none at 6.25 Å. The spins form alternating (110) layers, 3.1 Å apart.", "This is the lowest state found from nine collinear starts. The list's distances and energies, per Co, are from rougher runs with fewer k-points, on the structure relaxed from parallel spins. With the two compared states relaxed and with the full k-points, this state lies 14.1 meV per Co below parallel spins. The list leaves out further states, from +80 up."]}}